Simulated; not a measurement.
{"formula": "Ti4Au2In5", "space_group": "P2/m", "property": "relaxed structure and formation energy", "method": {"name": "r²SCAN", "program": "our DFT code", "known_error": "On alloys and other crystals with few anions or none in our tests, it missed measured formation enthalpies by 0.05 eV per atom and volumes by 1.5% on average. Its competing phases and elements may have used any of our builds. Put on one zero, their energies agreed within 0.13 meV per atom in nine of ten, but about one magnetic run in fifty ended in another state."}, "notes": ["The values with spin–orbit coupling rest on a further run, with no atom moved and the spins started along c. All the others leave it out. In our tests on six compounds, our DFT code and VASP differed by 0.01 eV per atom on average in the coupling's effect on the formation energy.", "The hull is built from a list of measured and predicted phases of these elements, in the same method. Most of those were relaxed by a learned potential and then loosely by DFT, which in a few left the potential's cell as it was.", "In our tests the cohesive energies of 22 transition metals missed by 0.4 eV per atom on average, and a compound carries its elements' errors in proportion.", "The states at the Fermi level are averaged over about 0.1 eV.", "A label such as Ti1 counts that element's sites, in the structure's order.", "The formation energy is relative to ω-Ti (lower in r²SCAN than its usual form), fcc Au and tetragonal In.", "Our list of phases has no other structure of this formula, so none was compared.", "r²SCAN can give a metal moments that are too large, or that the real one lacks, and can choose the wrong order."], "values": {"formation_energy_eV_per_atom": -0.295, "energy_above_hull_meV_per_atom": 46, "cohesive_energy_eV_per_atom": 3.71, "band_gap_eV": 0.0, "states_at_fermi_level_per_eV_per_atom": 0.44, "unenhanced_sommerfeld_coefficient_mJ_per_K2_per_mol_of_atoms": 1.04, "density_g_per_cm3": 8.95, "volume_Å3_per_atom": 19.56, "magnetic_order": "antiferromagnetic", "kind_of_order_is_decided_in_this_method": true, "net_moment_μB_per_formula_unit": 0.0, "formation_energy_with_spin_orbit_eV_per_atom": -0.311, "band_gap_with_spin_orbit_eV": 0.0, "states_at_fermi_level_with_spin_orbit_per_eV_per_atom": 0.44, "dimensions_of_bonding": 3, "is_polar": false, "nearest_neighbours_Å": {"Au–Au": 2.76, "Ti–Au": 2.79, "Au–In": 2.8, "Ti–In": 2.95}, "neighbours": {"Ti1": "4 Au (2 at 2.83 and 2 at 2.87 Å), 6 In (2 at 2.97, 2 at 3.10 and 2 at 3.12 Å) and 2 Ti at 3.06 Å", "Ti2": "2 Au at 2.79 Å, 8 In at 2.95 to 3.22 Å and 2 Ti at 3.06 Å", "Au": "3 Au (1 at 2.76 and 2 at 3.06 Å), 6 Ti (2 at 2.79, 2 at 2.83 and 2 at 2.87 Å) and 2 In at 2.80 and 2.84 Å", "In1": "4 Ti at 2.95 Å and 6 In (2 at 2.97, 2 at 3.04 and 2 at 3.06 Å)", "In2": "1 Au at 2.84 Å, 6 Ti (2 at 2.97, 2 at 3.10 and 2 at 3.22 Å) and 5 In at 3.04 to 3.44 Å", "In3": "1 Au at 2.80 Å, 4 In (1 at 2.97, 2 at 3.06 and 1 at 3.20 Å) and 6 Ti (2 at 3.00, 2 at 3.04 and 2 at 3.12 Å)"}, "lowest_mixture_of_other_formulas": [{"formula": "Ti2AuIn", "space_group": "I4/mmm", "share_of_atoms": 0.545, "formation_energy_eV_per_atom": -0.399, "structure_is_from": "our own calculations"}, {"formula": "Ti2In5", "space_group": "P4/mbm", "share_of_atoms": 0.318, "formation_energy_eV_per_atom": -0.251, "structure_is_from": "the Materials Project"}, {"formula": "AuIn2", "space_group": "Fm-3m", "share_of_atoms": 0.136, "formation_energy_eV_per_atom": -0.312, "structure_is_from": "the Materials Project"}], "energy_above_that_mixture_meV_per_atom": 46}, "structure": {"cell": {"a": 7.48, "b": 3.062, "c": 9.424, "beta": 94.37}, "sites": [["Ti", "2m", 0.2574, 0, 0.5673], ["Ti", "2m", 0.3101, 0, 0.1246], ["Au", "2n", 0.4244, 0.5, 0.362], ["In", "1b", 0, 0.5, 0], ["In", "2n", 0.044, 0.5, 0.3233], ["In", "2n", 0.338, 0.5, 0.8536]], "relaxed_in": "r²SCAN", "before_relaxation": {"source": "a calculated one from the Alexandria database", "space_group": "P2/m", "cell": {"a": 7.507, "b": 3.047, "c": 9.522, "beta": 94.94}, "sites": [["Ti", "2m", 0.2535, 0, 0.5641], ["Ti", "2m", 0.3139, 0, 0.1248], ["Au", "2n", 0.4264, 0.5, 0.3617], ["In", "1b", 0, 0.5, 0], ["In", "2n", 0.0427, 0.5, 0.3235], ["In", "2n", 0.3361, 0.5, 0.8545]]}}, "notes_on_the_results": {"notes": ["DFT reaches this structure both by itself and after a learned potential has taken the relaxation's first steps. No distortion of lower symmetry was looked for, except any that an order of spins or orbitals brings, so the crystal may be unstable against one."]}, "run_times": {"relaxation_and_ground_state": ["The learned potential PET-MAD, first guess at the structure, which DFT may not use (11 atoms): 14 s on 4 vCPUs (AMD EPYC).", "Our DFT code, r²SCAN single point, 3 runs (11 atoms): from 12 s (144 k-points, light settings) to 18 s (48 k-points, spin-polarised) on 4 vCPUs (Intel Xeon), summing to 45 s.", "Our DFT code, r²SCAN single point, 42 runs (spin-polarised): from 12 s (11 atoms, 144 k-points, light settings) to 60 s (22 atoms, 96 k-points, light settings) on 16 vCPUs, summing to 20 min.", "Our DFT code, r²SCAN relaxation, with its SCF unconverged, 2 runs (11 atoms, spin-polarised): 71 s (72 k-points) and 1.9 min (180 k-points) on 16 vCPUs.", "Our DFT code, r²SCAN relaxation, 2 runs (11 atoms, spin-polarised): 5.5 min (72 k-points, 4 steps) and 17 min (180 k-points, 8 steps) on 16 vCPUs (AMD EPYC).", "Our DFT code, r²SCAN relaxation, 2 runs (22 atoms, spin-polarised, 5 steps): 43 s (96 k-points) and 53 s (100 k-points) on 16 vCPUs (AMD EPYC).", "Our DFT code, r²SCAN single point with band energies (22 atoms, 216 k-points, bands at 179 k-points, spin-polarised): 1.8 min on 16 vCPUs (AMD EPYC).", "Our DFT code, r²SCAN single point with density of states (22 atoms, 48 k-points, 384-point k-mesh for the density of states, spin-polarised): 55 s on 16 vCPUs (AMD EPYC).", "Our DFT code, r²SCAN+SOC single point with density of states (22 atoms, 48 k-points, 384-point k-mesh for the density of states): 3.3 min on 16 vCPUs (AMD EPYC).", "Together these used 14 vCPU-hours."]}}